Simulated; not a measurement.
{"formula": "TaON", "space_group": "P2_1/c", "property": "core-level binding energy in X-ray photoemission", "of": {"line": "N 1s"}, "method": {"name": "HSE06 without the valence electrons' spin–orbit coupling, with a core electron taken out of one atom in a supercell of 72 atoms, and the valence electrons relaxed (ΔSCF)", "program": "our DFT code", "known_error": "In our tests without moments, this calculation in HSE06 missed 25 measured lines of B to Ti by 0.45 eV on average, mostly on the low side."}, "notes": ["The hole leaves the supercell charged. Our DFT code adds 0.28 eV for its periodic images, with the electrons' permittivity of 7.1 to 8.7 that it gives in r²SCAN.", "Counted from the valence band's top, an energy tells as much of that top as of the atom's charge, and a spectrum that is counted from the Fermi level would lie higher.", "The energies are the calculation's own, with no measured line to set their scale. In the supercell, our DFT code's search for a lower state of the electrons was off. Satellites, vibrations and surfaces are left out.", "The remaining notes are on the crystal's structure and ground state.", "The gap in r²SCAN is typically 20 to 30% too narrow, by our tests."], "caution": "The crystal's structure or ground state is in some doubt; see the notes after the results.", "values": {"binding_energy_from_the_valence_band_top_eV": 393.79, "counted_from": "the valence band's top"}, "structure": {"cell": {"a": 4.972, "b": 5.035, "c": 5.186, "beta": 99.64}, "sites": [["Ta", "4e", 0.207, 0.0453, 0.2839], ["O", "4e", 0.4378, 0.1742, 0.653], ["N", "4e", 0.0557, 0.744, 0.5211]], "relaxed_in": "r²SCAN", "starting_structure": "a measured one from the Crystallography Open Database"}, "ground_state": {"method": "r²SCAN", "program": "our DFT code", "energy_above_hull_meV_per_atom": 0, "magnetic_order": "none"}, "notes_on_the_results": {"notes": ["The same calculation in plain r²SCAN gives 394.75 eV. Part of that difference is the core's own, and alike in all of the element's crystals.", "The remaining notes are on the crystal's structure and ground state.", "Only estimates put some other structures of this formula higher, so one may still be lower. They rest partly on a stored DFT result in ABINIT's r²SCAN, shifted by a fit to the scale of our DFT code's r²SCAN, and partly on a structure that a learned potential relaxed, and DFT didn't."]}, "run_times": {"this_property": ["Our DFT code, HSE06 single point (12 atoms, 54 k-points): 8 s on 16 vCPUs (AMD EPYC).", "Our DFT code, r²SCAN DFPT permittivity and Born charges with their ground state (12 atoms, 144 k-points, further k-points of its own for the field's response): 12 s on 16 vCPUs (AMD EPYC).", "pydefect, image-charge correction: 2 s on 4 vCPUs (Intel Xeon).", "Our DFT code, HSE06 ΔSCF core-level binding energy from a ground state and a spin-polarised core-hole run (72 atoms, 9 k-points): 18 min on 32 vCPUs (AMD EPYC).", "Our DFT code, r²SCAN single point (12 atoms, 54 k-points): 9 s on 4 vCPUs (AMD EPYC).", "Our DFT code, r²SCAN ΔSCF core-level binding energy from a ground state and a spin-polarised core-hole run (72 atoms, 9 k-points): 81 s on 16 vCPUs (AMD EPYC).", "Together these used 10 vCPU-hours."]}}